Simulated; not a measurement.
{"material": "amorphous SiO₂/largely crystalline HfO₂ with an oxide layer of 50% Sc and 50% Y", "family": "dipole layers between amorphous silica and largely crystalline hafnia", "design": {"dopant": "Y", "codopant": "Sc", "share": 50}, "added_cations_1e14_per_cm2": {"Sc": 3.63, "Y": 3.63}, "method": "Learned potentials made this structure. NEP89 quenched the two films, and PET-MAD relaxed them, and then, with every mass set to 25 u, melted the middle of the stack at 5000 K, held it at 3200 K for 4.5 ps, cooled it to 1400 K in 9 ps and then to 100 K, and relaxed it. r²SCAN at 500 eV (PAW, Γ point, dipole correction) then relaxed it for up to 12 steps, towards 0.12 eV/Å. Atoms tagged 0 stayed where the potentials put them, and those tagged 2 moved as one body. The undoped stacks' and crystalline oxides' values were calculated beforehand in the DFT code, with the same PAW files. A threshold shift is the vacuum step of a blank, which is the same stack with a layer of HfO₂, less this stack's.", "check_against_measurements": "This method missed its check: for six elements, differences between mean shifts were 0.32 V off, where 0.25 was allowed and predicting no change gives 0.44. That supports a large change's direction, and not its size. The other quantities are unchecked. Measured with Sc alone, in other stacks: −0.05 V for a whole film of its oxide, with fixed charge taken out (Adachi et al., ECS Transactions 11(4), 157, 2007). Measured with Y alone, in other stacks: −0.14 V for 0.1 nm of its oxide, and −0.22 V for 0.7 nm (Zheng et al., IEEE Transactions on Electron Devices, 2022).", "limits": "There is no silicon channel, gate metal or fixed charge, and the layer was put at the interface by hand. The potentials have no explicit long-range electrostatics. PET-MAD's energies favour large dipoles more than r²SCAN's do, so it probably exaggerates differences between layers. The slab's free faces can set its gap. The melt's height is fixed by an assumed volume for each oxide, which the added thickness mostly repeats.", "note": "This is one small glass. Its step scatters from glass to glass by 0.6 to 1.2 V, depending on the layer, so only the mean of many is a prediction. A state's shares are as the DFT code divides it among the atoms, and another division would give other shares.", "zero_of_the_shifts": "The blank only adds HfO₂ to HfO₂, which should shift nothing, yet its vacuum step lies 0.26 ± 0.05 V from that of the stack with no layer, for an unknown cause. So the zero of these shifts is unsure by about that much, and those from the blank were mostly more negative than the measured ones.", "threshold_shift_of_all_cells_V": {"mean": -0.287, "standard_error": 0.081, "cells": 128, "mean_from_the_stack_with_no_layer": -0.023}, "r2SCAN": {"vacuum_step_hafnia_less_silica_eV": -1.317, "slab_gap_eV": 4.074, "highest_filled_state_shares": {"O": 0.94, "Si": 0.02, "Hf": 0.01, "Y": 0.02, "Sc": 0.01}, "lowest_empty_state_shares": {"O": 0.39, "Si": 0.0, "Hf": 0.6, "Y": 0.0, "Sc": 0.01}, "threshold_shift_V": -0.544, "largest_force_left_eV_per_angstrom": 0.106, "dopants": {"Sc": {"effective_coordination_number": 4.78, "oxygen_bond_angstrom": 2.082, "share_of_its_oxygens_on_Si": 0.42, "share_of_its_oxygens_on_Hf": 0.58}, "Y": {"effective_coordination_number": 5.26, "oxygen_bond_angstrom": 2.301, "share_of_its_oxygens_on_Si": 0.38, "share_of_its_oxygens_on_Hf": 0.62}}, "Si_O_Si_bridges": 41, "oxygens_on_one_Si": 13, "O_O_bonds": 0}, "structure_from_the_learned_potentials": {"cell_angstrom": [10.5, 10.5, 29.0], "elements": "O O O O Si O Si O O O O O Si O O Si Si Si O Si Si O O O Si O Si O O Si O O O Si O O O O O Si Si O O Si O O O O O Si Si O O O O O O Si Si O Si O O O Si Si O O Si O O Si O Hf Hf O O O O O O O O O O O O Hf O O Hf Hf O O O Hf Hf O O Hf O Hf Hf O Hf Hf Hf Hf O O Hf O Hf O O O O O O O O O O Hf O O O O Hf Hf Hf Hf O O O O Hf O Hf O O Hf O O O Y Sc O O Sc O O Y O Sc O O Y Y O Sc O O O", "tags": "01001111001000010100011011110001001000001110110010001011111100011010110121211222221112211222122211121112112111222212111121112122211212222221211111111111111111111111", "positions_angstrom": [[7.958, 3.794, 7.691], [6.371, 8.82, 10.087], [5.118, 6.359, 5.391], [9.864, 5.05, 6.14], [3.061, 9.274, 9.75], [0.69, 3.122, 9.808], [3.242, 3.82, 11.046], [7.095, 2.367, 12.056], [9.252, 0.925, 7.842], [0.346, 1.408, 5.709], [4.599, 3.1, 11.626], [6.62, 9.999, 7.705], [1.799, 3.466, 8.653], [5.679, 4.941, 7.48], [5.818, 0.955, 5.532], [9.78, 6.698, 14.736], [1.825, 1.175, 6.387], [7.376, 8.024, 11.088], [1.164, 7.209, 6.598], [4.845, 2.131, 6.083], [5.746, 4.946, 5.847], [6.451, 3.498, 9.749], [9.55, 2.473, 13.201], [1.703, 10.051, 6.392], [1.978, 10.108, 12.547], [4.354, 6.626, 12.821], [5.908, 6.142, 12.859], [6.654, 7.486, 12.399], [5.318, 7.782, 7.721], [0.31, 5.913, 7.172], [3.46, 8.271, 6.046], [3.59, 1.562, 15.11], [8.858, 8.914, 8.871], [5.643, 9.071, 8.654], [3.528, 7.938, 10.553], [2.117, 8.838, 8.471], [7.311, 4.863, 5.382], [4.976, 3.59, 5.331], [1.847, 2.175, 7.675], [2.095, 8.552, 6.873], [9.371, 7.422, 9.459], [9.795, 6.914, 13.118], [9.839, 0.585, 10.409], [9.296, 1.217, 6.213], [6.138, 5.714, 14.363], [3.201, 3.419, 9.453], [4.357, 10.012, 8.972], [9.771, 6.56, 8.197], [8.025, 6.841, 10.146], [6.4, 3.652, 8.164], [5.002, 7.804, 6.121], [8.697, 2.614, 5.637], [0.052, 7.559, 10.561], [8.28, 0.032, 5.663], [0.587, 9.239, 12.63], [8.661, 8.825, 11.673], [3.394, 5.411, 10.824], [9.308, 10.454, 9.105], [8.003, 1.9, 13.345], [9.093, 5.26, 15.177], [6.719, 10.214, 6.068], [3.318, 1.574, 5.809], [5.481, 2.404, 7.593], [1.526, 1.132, 12.884], [10.115, 8.11, 12.068], [8.514, 4.124, 6.194], [2.367, 10.185, 10.893], [6.064, 8.851, 5.443], [6.152, 3.459, 11.326], [8.726, 7.786, 15.337], [1.253, 4.799, 7.904], [3.185, 6.775, 11.639], [6.214, 2.497, 21.846], [9.056, 9.298, 19.392], [7.678, 2.495, 23.238], [2.178, 0.611, 19.634], [10.28, 4.223, 20.015], [0.961, 5.997, 21.849], [0.961, 9.502, 21.845], [0.964, 2.5, 21.855], [8.936, 9.51, 21.648], [3.725, 7.751, 23.604], [7.874, 7.444, 19.041], [9.628, 3.375, 17.6], [5.261, 6.05, 18.296], [6.531, 4.243, 23.668], [3.688, 9.512, 21.649], [9.464, 3.059, 15.572], [3.142, 7.817, 15.998], [3.723, 4.249, 23.615], [5.101, 7.746, 22.139], [7.683, 5.994, 23.237], [3.634, 4.188, 14.622], [1.286, 7.75, 23.657], [8.939, 2.498, 21.656], [5.095, 0.748, 22.138], [6.131, 4.114, 18.546], [4.796, 7.846, 20.042], [6.403, 7.976, 16.416], [10.345, 0.75, 22.14], [7.286, 9.85, 18.52], [6.057, 7.986, 18.333], [3.348, 9.525, 19.572], [6.536, 7.745, 23.664], [3.532, 5.995, 19.382], [5.879, 0.789, 18.177], [7.683, 9.499, 23.234], [3.217, 2.424, 19.465], [9.784, 0.805, 19.612], [4.765, 0.789, 19.965], [2.433, 5.997, 23.234], [6.21, 9.497, 21.849], [2.432, 2.499, 23.243], [8.971, 4.249, 23.612], [7.522, 2.748, 14.69], [1.279, 0.747, 23.667], [2.342, 4.308, 19.491], [4.651, 9.563, 18.003], [0.004, 6.103, 17.961], [2.517, 5.765, 17.447], [8.97, 0.747, 23.613], [10.187, 7.768, 20.118], [4.765, 4.198, 20.045], [9.279, 6.034, 19.523], [6.528, 0.748, 23.663], [2.384, 7.778, 19.111], [3.721, 0.75, 23.611], [1.282, 4.251, 23.669], [10.348, 7.75, 22.136], [8.986, 2.736, 19.446], [1.504, 7.745, 17.194], [10.347, 4.247, 22.143], [7.806, 4.573, 19.493], [8.938, 6.0, 21.652], [8.975, 7.751, 23.605], [3.69, 5.995, 21.652], [2.432, 9.502, 23.233], [3.688, 2.502, 21.657], [5.095, 4.244, 22.143], [0.755, 6.891, 15.388], [6.212, 5.993, 21.852], [1.119, 4.32, 17.746], [7.174, 2.224, 18.769], [6.045, 0.616, 16.197], [0.921, 3.592, 15.581], [3.805, 9.913, 15.605], [0.688, 0.602, 17.723], [6.373, 4.959, 11.878], [1.756, 2.391, 17.967], [7.251, 6.202, 15.816], [4.684, 2.578, 17.902], [9.65, 1.09, 16.181], [8.052, 9.952, 15.639], [2.062, 9.834, 17.092], [2.318, 2.735, 14.196], [7.867, 0.347, 13.731], [6.6, 4.41, 16.665], [5.302, 2.958, 15.439], [2.812, 6.245, 14.565], [2.073, 3.447, 12.11], [0.392, 2.192, 11.509], [1.932, 6.822, 12.598], [3.098, 9.574, 13.548], [10.202, 9.183, 17.809]]}, "structure_after_r2SCAN": {"cell_angstrom": [10.5, 10.5, 29.0], "elements": "O O O O Si O Si O O O O O Si O O Si Si Si O Si Si O O O Si O Si O O Si O O O Si O O O O O Si Si O O Si O O O O O Si Si O O O O O O Si Si O Si O O O Si Si O O Si O O Si O Hf Hf O O O O O O O O O O O O Hf O O Hf Hf O O O Hf Hf O O Hf O Hf Hf O Hf Hf Hf Hf O O Hf O Hf O O O O O O O O O O Hf O O O O Hf Hf Hf Hf O O O O Hf O Hf O O Hf O O O Y Sc O O Sc O O Y O Sc O O Y Y O Sc O O O", "tags": "01001111001000010100011011110001001000001110110010001011111100011010110121211222221112211222122211121112112111222212111121112122211212222221211111111111111111111111", "positions_angstrom": [[7.958, 3.794, 7.691], [6.359, 8.808, 10.081], [5.118, 6.359, 5.391], [9.864, 5.05, 6.14], [3.039, 9.341, 9.721], [0.646, 3.144, 9.746], [3.208, 3.915, 11.019], [7.049, 2.436, 11.952], [9.252, 0.925, 7.842], [0.346, 1.408, 5.709], [4.549, 3.203, 11.648], [6.62, 9.999, 7.705], [1.799, 3.466, 8.653], [5.679, 4.941, 7.48], [5.818, 0.955, 5.532], [9.668, 6.945, 14.596], [1.825, 1.175, 6.387], [7.396, 8.067, 11.084], [1.164, 7.209, 6.598], [4.845, 2.131, 6.083], [5.746, 4.946, 5.847], [6.399, 3.559, 9.736], [9.506, 2.681, 13.077], [1.703, 10.051, 6.392], [1.963, 10.257, 12.42], [4.311, 6.776, 12.753], [5.838, 6.242, 12.792], [6.683, 7.553, 12.413], [5.318, 7.782, 7.721], [0.31, 5.913, 7.172], [3.46, 8.271, 6.046], [3.52, 1.785, 14.941], [8.858, 8.914, 8.871], [5.643, 9.071, 8.654], [3.483, 8.033, 10.551], [2.117, 8.838, 8.471], [7.311, 4.863, 5.382], [4.976, 3.59, 5.331], [1.847, 2.175, 7.675], [2.095, 8.552, 6.873], [9.376, 7.434, 9.446], [9.732, 7.037, 12.983], [9.807, 0.631, 10.398], [9.296, 1.217, 6.213], [6.004, 5.77, 14.292], [3.195, 3.453, 9.449], [4.357, 10.012, 8.972], [9.771, 6.56, 8.197], [8.057, 6.859, 10.183], [6.4, 3.652, 8.164], [5.002, 7.804, 6.121], [8.697, 2.614, 5.637], [0.082, 7.66, 10.496], [8.28, 0.032, 5.663], [0.604, 9.344, 12.562], [8.66, 8.935, 11.603], [3.377, 5.499, 10.774], [9.29, 10.461, 9.107], [7.983, 2.048, 13.229], [8.95, 5.534, 15.034], [6.719, 10.214, 6.068], [3.318, 1.574, 5.809], [5.481, 2.404, 7.593], [1.464, 1.246, 12.812], [10.127, 8.236, 11.977], [8.514, 4.124, 6.194], [2.303, 10.325, 10.769], [6.064, 8.851, 5.443], [6.093, 3.549, 11.297], [8.608, 8.032, 15.174], [1.253, 4.799, 7.904], [3.13, 6.855, 11.598], [6.012, 2.925, 21.488], [8.909, 9.702, 19.043], [7.476, 2.923, 22.881], [2.004, 1.078, 19.418], [10.138, 4.64, 19.683], [0.759, 6.426, 21.492], [0.759, 9.93, 21.488], [0.762, 2.929, 21.498], [8.734, 9.939, 21.291], [3.523, 8.179, 23.247], [7.744, 7.814, 18.599], [9.526, 3.764, 17.338], [5.166, 6.414, 17.931], [6.329, 4.671, 23.31], [3.486, 9.94, 21.292], [9.361, 3.4, 15.327], [2.947, 8.25, 15.792], [3.521, 4.677, 23.258], [4.899, 8.174, 21.782], [7.481, 6.422, 22.88], [3.523, 4.411, 14.466], [1.084, 8.178, 23.3], [8.737, 2.926, 21.299], [4.893, 1.176, 21.78], [6.013, 4.468, 18.272], [4.632, 8.253, 19.665], [6.191, 8.345, 16.063], [10.143, 1.179, 21.783], [7.178, 10.228, 18.134], [5.901, 8.372, 17.995], [3.128, 9.946, 19.138], [6.334, 8.174, 23.306], [3.408, 6.376, 19.03], [5.755, 1.186, 17.866], [7.481, 9.927, 22.877], [3.088, 2.827, 19.142], [9.662, 1.188, 19.299], [4.579, 1.192, 19.606], [2.231, 6.426, 22.877], [6.008, 9.925, 21.492], [2.23, 2.927, 22.886], [8.769, 4.678, 23.254], [7.459, 2.968, 14.493], [1.077, 1.176, 23.31], [2.194, 4.71, 19.161], [4.56, 9.965, 17.669], [-0.094, 6.498, 17.685], [2.417, 6.122, 17.086], [8.768, 1.175, 23.256], [10.01, 8.185, 19.758], [4.591, 4.613, 19.71], [9.12, 6.432, 19.187], [6.326, 1.176, 23.306], [2.215, 8.09, 18.868], [3.519, 1.179, 23.254], [1.08, 4.68, 23.312], [10.146, 8.179, 21.778], [8.844, 3.138, 19.14], [1.331, 8.136, 16.98], [10.145, 4.675, 21.786], [7.671, 4.95, 19.221], [8.736, 6.428, 21.294], [8.773, 8.18, 23.248], [3.488, 6.424, 21.294], [2.23, 9.93, 22.876], [3.486, 2.931, 21.3], [4.893, 4.672, 21.786], [0.636, 7.189, 15.213], [6.01, 6.422, 21.495], [0.988, 4.702, 17.447], [7.041, 2.58, 18.537], [5.994, 0.983, 15.916], [0.811, 3.986, 15.319], [3.917, 10.173, 15.322], [0.595, 1.027, 17.536], [6.315, 5.059, 11.816], [1.684, 2.776, 17.618], [7.12, 6.503, 15.661], [4.595, 2.97, 17.573], [9.628, 1.465, 16.01], [8.063, 10.215, 15.58], [2.02, 10.162, 17.201], [2.219, 2.96, 14.075], [7.934, 0.507, 13.629], [6.634, 4.665, 16.452], [5.241, 3.268, 15.19], [2.709, 6.466, 14.542], [1.999, 3.561, 12.02], [0.324, 2.266, 11.44], [1.867, 6.892, 12.538], [3.165, 9.75, 13.322], [9.994, 9.577, 17.407]]}, "run_times": ["melt and quench of 2 cells with the learned potential PET-MAD, 64 runs (164 atoms): 2,066 to 5,312 s each on 4 vCPUs (AMD EPYC, Intel Xeon).", "r²SCAN relaxation, 128 runs (164 atoms): 88 to 698 s each on 16 vCPUs (AMD EPYC, Intel Xeon).", "HSE06 single point, 4 runs (164 atoms): 453 to 908 s each on 16 vCPUs (AMD EPYC, Intel Xeon)."]}